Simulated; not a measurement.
{"material": "amorphous SiO₂/largely crystalline HfO₂ with an oxide layer of 50% Dy and 50% In, at 3.6×10¹⁴ cations/cm²", "family": "thinner and thicker dipole layers between amorphous silica and largely crystalline hafnia", "design": {"dopant": "Dy", "codopant": "In", "share": 50, "cations": 4}, "added_cations_1e14_per_cm2": {"Dy": 1.81, "In": 1.81}, "method": "Learned potentials made this structure. NEP89 quenched the two films, and PET-MAD relaxed them, and then, with every mass set to 25 u, melted the middle of the stack at 5000 K, held it at 3200 K for 4.5 ps, cooled it to 1400 K in 9 ps and then to 100 K, and relaxed it. r²SCAN in our DFT code at 500 eV (PAW, Γ point, dipole correction) then relaxed it for up to 12 steps, towards 0.12 eV/Å. Atoms tagged 0 stayed where the potentials put them, and those tagged 2 moved as one body. The undoped stacks' and crystalline oxides' values were calculated beforehand in our DFT code, with the same PAW files. A threshold shift is the vacuum step of a blank, which is the same stack with a layer of HfO₂, less this stack's. The learned potential is poor for open 4f shells, so it melted Y in place of Dy, and only the DFT relaxation tells the two apart. There Dy is trivalent, with its 4f electrons held in the core, so their levels are left out of the gap. The blank's layer has as many cations as this one. What HSE06 adds to the blank is taken from a blank with eight. No cell was tested for whether bonds still join the silica to the hafnia.", "check_against_measurements": "At this dose the method failed its check. With La, Al and Y, mean shifts from the blank were 0.165 V off, where predicting no shift gives 0.166, though the three came out in the measured order. From the stack with no layer, which wasn't the check's zero, they were 0.05 V off. The measured values were interpolated or scaled from other doses, and the other elements and quantities are unchecked at this one. Measured with Dy alone, in other stacks: about −0.25 V from a 1 nm cap, of which an unknown share reached the interface (Van Elshocht et al., Journal of Vacuum Science and Technology B 27, 209, 2009). No measured shift was compared for In.", "limits": "There is no silicon channel, gate metal or fixed charge, and the layer was put at the interface by hand. The potentials have no explicit long-range electrostatics. PET-MAD's energies favour large dipoles more than r²SCAN's do, so it probably exaggerates differences between layers. The slab's free faces can set its gap. The melt's height is fixed by an assumed volume for each oxide, which the added thickness mostly repeats.", "note": "This is one small glass. Its step scatters from glass to glass by 0.6 to 1.2 V, depending on the layer, so only the mean of many is a prediction. A state's shares are as our DFT code divides it among the atoms, and another division would give other shares.", "caution": "Some of these results are doubtful; see the notes after them.", "zero_of_the_shifts": "The blank only adds HfO₂ to HfO₂, which should shift nothing, yet its vacuum step lies 0.21 ± 0.05 V from that of the stack with no layer, for an unknown cause. So the zero of these shifts is unsure by about that much, and those from the blank were mostly more negative than the measured ones. This layer's mean shift is negative from the blank and positive from the stack with no layer, so the calculation doesn't show which way it moves a threshold.", "threshold_shift_of_all_cells_V": {"mean": -0.118, "standard_error": 0.064, "cells": 128, "mean_from_the_stack_with_no_layer": 0.095}, "r2SCAN": {"vacuum_step_hafnia_less_silica_eV": -1.119, "slab_gap_eV": 3.814, "highest_filled_state_shares": {"Si": 0.0, "O": 0.94, "Hf": 0.04, "In": 0.02, "Dy": 0.0}, "lowest_empty_state_shares": {"Si": 0.08, "O": 0.56, "Hf": 0.05, "In": 0.29, "Dy": 0.02}, "threshold_shift_V": -0.744, "largest_force_left_eV_per_angstrom": 0.939, "dopants": {"Dy": {"effective_coordination_number": 5.44, "oxygen_bond_angstrom": 2.268, "share_of_its_oxygens_on_Si": 0.2, "share_of_its_oxygens_on_Hf": 0.8}, "In": {"effective_coordination_number": 3.71, "oxygen_bond_angstrom": 2.056, "share_of_its_oxygens_on_Si": 0.71, "share_of_its_oxygens_on_Hf": 0.29}}, "Si_O_Si_bridges": 45, "oxygens_on_one_Si": 6, "O_O_bonds": 0}, "structure_from_the_learned_potentials": {"cell_angstrom": [10.5, 10.5, 28.0], "elements": "Si O Si O O O O O O Si O O O O Si Si O Si O Si O O O O Si O Si Si O O Si O O Si Si Si O O O Si O Si O O O Si Si Si Si O O O O O O O O O O O Si Si O O Si O O Si O O O O Hf O O O O O O O O O O O Hf Hf Hf O Hf O O O O O Hf Hf O O Hf O Hf O O O Hf O O O O Hf Hf O O Hf O O O O Hf Hf O O Hf Hf O O Hf O O Hf O O O Hf Hf O O O Hf O Hf O Hf O O O In O In O O O Dy Dy", "tags": "1110101011001010111000011000011000001001101011011110011011100010000111001111212221121112122211122121222212112221222121112112111221111221122122221111111111", "positions_angstrom": [[2.975, 8.628, 11.756], [10.378, 0.755, 10.233], [0.72, 10.193, 13.251], [9.895, 1.526, 6.288], [4.895, 0.887, 12.066], [2.95, 8.216, 5.565], [5.657, 8.191, 10.053], [3.954, 6.67, 8.99], [8.136, 4.335, 12.76], [9.022, 2.973, 13.041], [7.539, 0.433, 5.519], [5.524, 9.154, 5.49], [9.773, 9.934, 12.383], [8.316, 4.594, 7.931], [9.137, 0.449, 11.194], [4.426, 3.384, 8.813], [3.024, 2.839, 12.741], [7.186, 4.759, 9.06], [1.674, 2.367, 10.704], [0.412, 2.685, 6.83], [1.203, 8.597, 7.477], [1.874, 0.763, 8.455], [1.94, 2.366, 6.414], [7.305, 6.324, 9.542], [6.604, 7.106, 10.797], [10.326, 4.081, 6.266], [7.068, 9.426, 5.961], [8.041, 10.284, 8.56], [0.317, 2.795, 8.459], [4.287, 8.48, 12.658], [1.431, 2.548, 12.286], [9.375, 7.399, 7.511], [2.1, 6.208, 7.06], [9.219, 7.242, 5.893], [4.06, 9.236, 6.22], [2.875, 1.327, 7.265], [0.088, 3.406, 12.625], [3.12, 4.274, 8.485], [8.546, 5.795, 5.568], [6.779, 4.353, 11.884], [1.928, 9.714, 12.322], [1.636, 7.568, 6.287], [7.342, 8.131, 11.835], [5.764, 4.244, 8.46], [7.291, 3.867, 10.412], [4.5, 2.414, 11.914], [8.265, 1.59, 6.396], [4.279, 8.239, 9.221], [0.79, 6.917, 10.721], [4.416, 2.967, 10.388], [7.962, 10.321, 10.212], [0.289, 7.352, 5.361], [3.415, 0.221, 6.221], [10.125, 6.494, 11.76], [3.27, 9.035, 10.192], [9.588, 9.929, 8.224], [5.698, 3.338, 12.607], [1.103, 1.299, 13.345], [8.635, 1.782, 11.93], [7.849, 1.303, 7.975], [10.303, 8.498, 8.274], [2.657, 5.803, 8.534], [1.407, 5.888, 9.603], [7.112, 9.356, 7.593], [8.732, 4.411, 6.387], [4.313, 8.902, 7.771], [8.168, 8.371, 5.359], [0.934, 1.663, 9.441], [0.597, 9.583, 14.696], [0.11, 8.121, 9.821], [4.19, 2.051, 7.911], [7.878, 3.098, 5.894], [7.935, 9.209, 16.161], [6.275, 3.722, 15.876], [2.554, 8.593, 16.762], [7.796, 0.615, 19.097], [0.784, 4.218, 22.64], [3.146, 3.198, 17.219], [4.286, 4.218, 22.64], [0.785, 9.467, 22.64], [9.537, 1.809, 20.631], [4.31, 0.922, 18.744], [2.604, 5.824, 16.984], [7.786, 9.466, 22.64], [6.492, 1.858, 15.059], [4.427, 4.806, 17.32], [6.101, 7.489, 18.427], [4.287, 9.466, 22.64], [2.566, 7.331, 18.435], [6.036, 9.784, 20.82], [6.034, 1.811, 20.631], [9.537, 9.783, 20.82], [7.922, 8.361, 18.258], [6.492, 0.872, 16.791], [0.89, 4.608, 17.065], [2.535, 8.316, 22.211], [4.282, 7.026, 22.578], [6.048, 8.696, 16.658], [9.537, 3.067, 22.213], [6.002, 6.067, 16.974], [4.286, 5.652, 21.11], [7.788, 4.217, 22.641], [7.788, 7.025, 22.581], [4.287, 1.777, 22.587], [9.584, 7.1, 18.383], [2.536, 4.536, 20.822], [4.322, 8.465, 18.636], [0.766, 8.355, 18.589], [9.537, 4.531, 20.818], [6.036, 3.066, 22.214], [9.537, 8.316, 22.211], [8.15, 2.899, 17.986], [0.786, 7.025, 22.584], [4.287, 0.404, 21.115], [2.53, 7.062, 20.627], [4.229, 5.885, 18.98], [0.787, 1.776, 22.586], [1.191, 3.805, 15.353], [7.542, 4.644, 17.249], [0.732, 9.498, 16.824], [2.538, 1.814, 20.632], [4.547, 1.339, 15.041], [9.526, 1.483, 18.432], [2.536, 3.068, 22.215], [9.451, 0.217, 16.88], [0.808, 5.841, 18.923], [2.358, 1.795, 18.473], [6.037, 4.534, 20.822], [6.037, 7.06, 20.628], [6.258, 1.836, 18.534], [7.752, 5.864, 18.944], [0.808, 0.508, 18.976], [5.737, 3.727, 18.382], [7.787, 0.402, 21.113], [0.786, 5.653, 21.111], [8.474, 2.421, 14.436], [2.174, 0.716, 16.748], [7.786, 1.775, 22.582], [0.788, 0.404, 21.114], [0.604, 2.929, 18.162], [7.788, 5.651, 21.111], [9.539, 7.059, 20.629], [6.036, 8.317, 22.21], [2.537, 9.788, 20.823], [8.077, 7.934, 14.662], [6.114, 5.84, 11.738], [9.032, 7.631, 12.991], [9.468, 5.392, 16.987], [5.911, 9.684, 12.802], [9.767, 8.123, 16.601], [7.009, 10.41, 14.359], [2.088, 7.272, 11.64], [4.315, 9.958, 16.866], [2.578, 2.201, 15.141]]}, "structure_after_r2SCAN": {"cell_angstrom": [10.5, 10.5, 28.0], "elements": "Si O Si O O O O O O Si O O O O Si Si O Si O Si O O O O Si O Si Si O O Si O O Si Si Si O O O Si O Si O O O Si Si Si Si O O O O O O O O O O O Si Si O O Si O O Si O O O O Hf O O O O O O O O O O O Hf Hf Hf O Hf O O O O O Hf Hf O O Hf O Hf O O O Hf O O O O Hf Hf O O Hf O O O O Hf Hf O O Hf Hf O O Hf O O Hf O O O Hf Hf O O O Hf O Hf O Hf O O O In O In O O O Dy Dy", "tags": "1110101011001010111000011000011000001001101011011110011011100010000111001111212221121112122211122121222212112221222121112112111221111221122122221111111111", "positions_angstrom": [[2.985, 8.67, 11.678], [10.352, 0.724, 10.203], [0.868, 10.17, 13.085], [9.895, 1.526, 6.288], [4.761, 0.804, 11.6], [2.95, 8.216, 5.565], [5.662, 8.17, 10.099], [3.954, 6.67, 8.99], [8.198, 4.325, 12.786], [9.258, 3.088, 13.049], [7.539, 0.433, 5.519], [5.524, 9.154, 5.49], [9.887, 9.884, 12.316], [8.316, 4.594, 7.931], [9.137, 0.485, 11.241], [4.426, 3.384, 8.813], [3.174, 2.708, 12.673], [7.192, 4.711, 9.047], [1.653, 2.384, 10.723], [0.412, 2.685, 6.83], [1.203, 8.597, 7.477], [1.874, 0.763, 8.455], [1.94, 2.366, 6.414], [7.251, 6.284, 9.47], [6.604, 6.979, 10.774], [10.326, 4.081, 6.266], [7.068, 9.426, 5.961], [8.041, 10.284, 8.56], [0.317, 2.795, 8.459], [4.288, 8.519, 12.591], [1.533, 2.59, 12.334], [9.375, 7.399, 7.511], [2.1, 6.208, 7.06], [9.219, 7.242, 5.893], [4.06, 9.236, 6.22], [2.875, 1.327, 7.265], [0.293, 3.596, 12.672], [3.12, 4.274, 8.485], [8.546, 5.795, 5.568], [6.872, 4.248, 11.86], [2.063, 9.925, 12.061], [1.636, 7.568, 6.287], [7.4, 7.98, 11.744], [5.764, 4.244, 8.46], [7.402, 3.82, 10.38], [4.561, 2.356, 11.768], [8.265, 1.59, 6.396], [4.302, 8.216, 9.198], [0.785, 6.918, 10.703], [4.417, 3.125, 10.38], [7.941, 10.374, 10.225], [0.289, 7.352, 5.361], [3.415, 0.221, 6.221], [10.129, 6.416, 11.694], [3.285, 9.02, 10.113], [9.588, 9.929, 8.224], [5.843, 3.128, 12.488], [1.082, 1.284, 13.245], [8.911, 1.934, 11.925], [7.849, 1.303, 7.975], [10.303, 8.498, 8.274], [2.657, 5.803, 8.534], [1.44, 5.904, 9.615], [7.112, 9.356, 7.593], [8.732, 4.411, 6.387], [4.313, 8.902, 7.771], [8.168, 8.371, 5.359], [0.922, 1.659, 9.464], [1.077, 9.397, 14.442], [0.088, 8.116, 9.814], [4.19, 2.051, 7.911], [7.878, 3.098, 5.894], [8.592, 8.863, 16.421], [6.431, 3.187, 15.428], [3.132, 7.942, 16.337], [8.46, -0.125, 18.59], [1.469, 3.461, 22.195], [3.668, 2.589, 16.783], [4.971, 3.461, 22.195], [1.47, 8.71, 22.196], [10.222, 1.052, 20.186], [4.976, 0.247, 18.246], [3.3, 5.191, 16.525], [8.471, 8.709, 22.195], [6.938, 1.381, 14.614], [5.118, 4.095, 16.766], [6.633, 6.78, 18.093], [4.972, 8.709, 22.195], [3.213, 6.629, 18.026], [6.722, 9.027, 20.376], [6.719, 1.054, 20.186], [10.222, 9.026, 20.375], [8.545, 7.586, 18.147], [7.245, 0.241, 16.231], [1.625, 3.977, 16.633], [3.22, 7.559, 21.766], [4.968, 6.269, 22.133], [6.662, 8.177, 16.592], [10.222, 2.31, 21.768], [6.73, 5.431, 16.577], [4.971, 4.894, 20.665], [8.473, 3.46, 22.196], [8.473, 6.268, 22.136], [4.972, 1.02, 22.142], [10.239, 6.372, 18.007], [3.221, 3.778, 20.377], [4.856, 7.809, 18.289], [1.434, 7.659, 18.249], [10.222, 3.774, 20.373], [6.721, 2.309, 21.769], [10.222, 7.558, 21.766], [8.713, 2.262, 17.568], [1.471, 6.268, 22.139], [4.972, -0.353, 20.67], [3.215, 6.305, 20.182], [4.929, 5.226, 18.535], [1.472, 1.019, 22.141], [1.824, 3.234, 14.912], [8.252, 4.0, 16.694], [1.383, 8.926, 16.593], [3.223, 1.057, 20.187], [5.065, 0.642, 14.718], [10.194, 1.0, 18.082], [3.221, 2.311, 21.77], [10.174, -0.243, 16.567], [1.481, 5.13, 18.496], [3.025, 1.158, 18.068], [6.722, 3.777, 20.377], [6.722, 6.302, 20.184], [6.895, 1.142, 18.081], [8.507, 5.006, 18.486], [1.471, -0.162, 18.535], [6.268, 2.977, 17.95], [8.472, -0.356, 20.668], [1.471, 4.896, 20.666], [8.883, 2.537, 14.523], [2.824, 0.061, 16.396], [8.471, 1.018, 22.138], [1.473, -0.353, 20.669], [1.269, 2.312, 17.778], [8.473, 4.894, 20.666], [10.224, 6.302, 20.184], [6.721, 7.559, 21.765], [3.222, 9.03, 20.378], [8.471, 8.289, 14.554], [6.113, 5.7, 11.692], [9.162, 7.758, 12.819], [10.173, 4.777, 16.509], [5.928, 9.674, 12.152], [10.325, 7.622, 16.359], [7.382, 10.739, 13.038], [2.018, 7.378, 11.662], [4.862, 9.29, 16.431], [3.05, 1.495, 14.749]]}, "notes_on_the_results": {"known_limit": "Where our DFT code holds a lanthanide's 4f shell in the core, it uses pslibrary's PAW files with an added f projector. That projector was set by agreement with VASP, so a repeat in VASP isn't wholly independent. "}, "run_times": ["melt and quench of 2 cells with the learned potential PET-MAD, 64 runs (154 atoms): 1,740 to 5,097 s each on 4 vCPUs (AMD EPYC, Intel Xeon).", "r²SCAN relaxation in our DFT code, 128 runs (154 atoms): 79 to 1,364 s each on 16 vCPUs (AMD EPYC, Intel Xeon).", "HSE06 single point in our DFT code, 4 runs (154 atoms): 399 to 471 s each on 16 vCPUs (AMD EPYC)."]}